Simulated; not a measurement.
{"formula": "CeZnGe", "space_group": "P6_3/mmc", "property": "Bader charges", "method": {"name": "r²SCAN, with Bader's analysis of the density", "program": "our DFT code", "known_error": "In our tests on over 100 crystals, our DFT code's and VASP's mean charges of an element differed by 0.01 e in the median, and by about 0.3 e at most, in perchlorates, where our DFT code's match a calculation with all the electrons."}, "notes": ["Sites are numbered by element in the order of the structure's list, and are given only where an element's atoms differ by 0.05 e or more.", "A Bader charge is not an oxidation state: in a salt it's usually smaller, and in an alloy it also counts how the atoms share the space.", "Our own script averages the atoms' charges, and gives any maximum of the density on a bond between two like atoms of a non-metal or metalloid to those atoms.", "Electrons between the atoms, as in an electride, count as an atom's unless the density has a maximum there.", "The remaining notes are on the crystal's structure and ground state.", "r²SCAN leaves the 4f electron of trivalent Ce at the Fermi level, which can make an insulator a metal. A partly filled 4f shell has several states in r²SCAN, and a calculation can end in one that is up to 0.1 eV per atom above the lowest.", "r²SCAN can give a metal moments that are too large, or that the real one lacks, and can choose the wrong order."], "caution": "The crystal's structure or ground state is in some doubt; see the notes after the results.", "values": {"mean_charges_e": {"Ce": 1.45, "Zn": -0.27, "Ge": -1.18}, "charges_of_unlike_sites_e": {"Ce1": 1.5, "Ce2": 1.41}, "mean_basin_volumes_Å3": {"Ce": 22.3, "Zn": 18.1, "Ge": 26.5}}, "structure": {"cell": {"a": 4.29, "c": 16.783}, "sites": [["Ce", "2a", 0, 0, 0], ["Ce", "2b", 0, 0, 0.25], ["Zn", "4f", "1/3", "2/3", 0.1439], ["Ge", "4f", "1/3", "2/3", 0.6165]], "relaxed_in": "r²SCAN", "starting_structure": "a calculated one from the Materials Project"}, "ground_state": {"method": "r²SCAN", "program": "our DFT code", "energy_above_hull_meV_per_atom": 0, "magnetic_order": "antiferromagnetic"}, "notes_on_the_results": {"notes": ["The remaining notes are on the crystal's structure and ground state.", "Learned potentials relaxed some other structures of this formula and put them higher, and DFT didn't calculate them, so one may still be lower.", "In its magnetic order, a distortion shifts atoms by up to 0.01 Å, which is averaged out in the structure that is given."]}, "run_times": {"this_property": ["Our DFT code, r²SCAN single point with Bader charges (12 atoms, 432 k-points, spin-polarised): 2.7 min on 16 vCPUs (AMD EPYC)."]}}